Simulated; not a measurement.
{"formula": "SrIn4Ga", "space_group": "Cmcm", "property": "electric field gradients and quadrupole couplings", "method": {"name": "r²SCAN", "program": "dft", "known_error": "In our tests on 74 crystals, 83 quadrupole couplings of various elements lay typically 10% from the measured ones, and within 25% four times in five, though small ones can be far off."}, "notes": ["The gradients are for atoms at rest. Vzz is the tensor's principal value of largest size. A coupling is the size of eQVzz/h, for the isotope's tabulated quadrupole moment Q (Stone, IAEA, INDC(NDS)-0833, 2021). A site's number counts its element's sites in the structure's order.", "Spin–orbit coupling is left out, which can move the gradients at and beside In. In our tests it moved some heavy elements' by next to nothing, and Bi's in Bi₂Se₃ by over half."], "caution": "Some of these results are doubtful; see the notes after them.", "values": {"sites": {"Sr": {"Vzz_1e21_V_per_m2": 1.56, "asymmetry": 0.68, "isotope": "87Sr", "quadrupole_coupling_size_MHz": 11.5, "highest_NQR_line_MHz": 1.85}, "In1": {"Vzz_1e21_V_per_m2": 4.59, "asymmetry": 0.92, "isotope": "115In", "quadrupole_coupling_size_MHz": 85.6, "highest_NQR_line_MHz": 13.2}, "In2": {"Vzz_1e21_V_per_m2": 2.82, "asymmetry": 0.61, "isotope": "115In", "quadrupole_coupling_size_MHz": 52.6, "highest_NQR_line_MHz": 8.49}, "In3": {"Vzz_1e21_V_per_m2": 3.09, "asymmetry": 0.98, "isotope": "115In", "quadrupole_coupling_size_MHz": 57.7, "highest_NQR_line_MHz": 8.83}, "Ga": {"Vzz_1e21_V_per_m2": 1.16, "asymmetry": 0.78, "Vzz_axis": "along c", "isotope": "69Ga", "quadrupole_coupling_size_MHz": 4.82, "highest_NQR_line_MHz": 2.64}}}, "structure": {"cell": {"a": 4.454, "b": 18.118, "c": 7.952}, "sites": [["Sr", "4c", 0, 0.3803, 0.25], ["In", "4a", 0, 0, 0], ["In", "4c", 0, 0.5688, 0.25], ["In", "8f", 0, 0.1758, 0.0528], ["Ga", "4c", 0, 0.7336, 0.25]], "relaxed_in": "r²SCAN", "starting_structure": "a calculated one from the Alexandria database"}, "ground_state": {"method": "r²SCAN", "program": "dft", "energy_above_hull_meV_per_atom": 78, "magnetic_order": "none"}, "notes_on_the_results": {"notes": ["At Ga, a coarser mesh of k-points changes the gradient by 11%.", "By Löwdin's projections, Ga's p orbital along the axis of Vzz holds 0.70 electrons, and the two across it 0.72 each on average. These counts move charge from anions to cations, so they compare only between sites with like neighbours, and to about 0.03 electron. In our tests an imbalance of under 0.2 electron followed the gradient poorly.", "At Sr, In1, In2 and In3, a coarser mesh of k-points may change the gradient by up to a quarter, or by 0.04 × 10²¹ V/m² where it is small.", "Where the asymmetry is near 1, Vzz's sign and axis say little."]}, "run_times": {"this_property": ["r²SCAN single point with electric field gradients, 2 runs (12 atoms): 13 s (320 k-points) and 22 s (600 k-points) on 16 vCPUs (AMD EPYC).", "r²SCAN single point (12 atoms, 320 k-points): 19 s on 16 vCPUs (AMD EPYC).", "Together these used 14 vCPU-minutes."]}}